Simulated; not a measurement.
{"property": "formation energy and charge levels of a defect in a 2D semiconductor or insulator", "host": "monolayer h-BN (honeycomb)", "formula": "BN", "defect": "Cd on a site of B beside O on a site of N", "symbol": "Cd_B–O_N", "series": ["Atoms on a site of B, beside O on a site of N, in monolayer h-BN, with what is put in changing", "Monolayers with Cd on the site of a cation beside O on the site of an anion, with the host changing"], "method": "Plane-wave PAW DFT in our DFT code, on a free-standing monolayer that repeats only in its plane, with no symmetry and no vibrations. r²SCAN+rVV10 made 80 rough relaxations in a cell of 50 sites at one k-point, from different sites, remade bonds, random moves and net spins, and from the lowest neutral shapes among 120 relaxations in a learned potential. The search had no starts from the learned potential PET-MAD. In 3,051 other cases its starts gave a neutral form over 0.1 eV (4% of a typical gap) below the other first starts' in 1.0%, and such a form of another defect in 2.4%. That test covered only neutral states. r²SCAN+rVV10 relaxed the lowest few at each charge in the main cell of 162 sites at Γ, and HSE06, which has no dispersion here, relaxed the lowest few of those, and each charge's shape at the next. r²SCAN+rVV10 also tried HSE06's lowest. rev-vdW-DF2 relaxed only r²SCAN+rVV10's lowest, or failing that HSE06's. Each of these three functionals has its own lattice, which is held. Forces were brought under 0.025 eV/Å. The charges from −2 to +2 were tried. The screened hybrid is a single point on HSE06's structure. It is r²SCAN with a share of exact exchange that follows the sheet's calculated screening, from 18% at short range to 100% at long range. Spin–orbit coupling is only in the values that name it, which are single points with any moment along the normal. Each listed charge's lowest state in the main cell was tested by our DFT code's search for lower electronic states. A charged cell is corrected to a lone defect by our own form of the dielectric-slab correction (after Komsa and others, Phys. Rev. X 4, 031044), with r²SCAN+rVV10's static polarisabilities and the far atoms' potentials.", "lab_check_and_known_error": "This kind missed its lab check for levels, sites and ionisation energies, and passed it for the type of doping. The levels were measured by tunnelling in Mo and W dichalcogenides on substrates, while these sheets are free, and are themselves uncertain by 0.1 to 0.35 eV. With spin–orbit shifts added, HSE06's one-electron levels missed 21 measured depths by 0.30 eV on average (14% of the gap, against a mark of 10%), mostly by being shallower, and ordered 87% of clearly different pairs rightly. Its charge transition levels missed 12 by 0.29 eV (15%), the screened hybrid's by 0.27 (14%), and both ordered only 55% rightly. HSE06 had the measured type of doping in 24 of 26 cases, and the site, shape or spin in 10 of 14, some of them measured on thicker crystals, and two hosts' ionisation energies missed by 3% on average. Before doubtful measurements were set aside those were 25 of 29, 10 of 15 and, for three hosts, 6%. No formation energy was checked against a measurement. In r²SCAN+rVV10, and mostly in Mo and W dichalcogenides, a cell about twice as large moved formation energies and levels by 0.02 eV on average (under 1% of the mean energy or gap), though a shallow carrier's can move by 0.2. In that functional VASP repeated 49 formation energies to 0.02 eV on average (0.7% of their mean size), and 99 levels to under 0.01 eV (0.3% of the gap). In 59 cases from across this kind, a search with three times the starts found an HSE06 state that was over 0.1 eV lower (4% of a typical gap) at 10 of 195 charges, by up to 0.85 eV, though at none in a Mo or W dichalcogenide.", "definitions": "A defect counts as named while its guests stay near their sites and no other atom leaves its own by most of a bond. Other defects of the same atoms, such as swaps, weren't searched in full. Charge transition levels are thermodynamic, between the lowest shapes and spins found at each charge, and include the weakly screened energy of charging a sheet in vacuum. Of the band gaps, only the screened hybrid's and G₀W₀'s have that energy too, so a level just beyond another method's edge (a negative depth) can be inside a free sheet's gap. The screened hybrid's depths can be a few tenths of an eV too large, as its gap is mostly wider than G₀W₀'s and lacks spin–orbit coupling. A substrate or a dielectric would narrow the gap, and make donors and acceptors shallower. A carrier spreads over the cell if its mean weight on the outer half of the atoms is over 60% of that on all. A charge that is only such a carrier isn't counted, and a method that doesn't hold a charge has no value for its levels. A defect that is positive at mid-gap acts as a donor, and one that is negative as an acceptor, while a neutral one may still be a deep trap. There two charges are given where a level lies within 0.1 eV, and a neutral defect's spread carrier counts as given up. The screening length is 2π times the in-plane polarisability. One-electron levels are Kohn–Sham eigenvalues above that method's valence band, aligned by the far atoms with no charge correction. They're among the ten bands on either side of the last filled one, less those that spread over the cell. Without spin or spin–orbit coupling each holds two electrons. HSE06's solid reservoirs have r²SCAN+rVV10's cells, which are scaled to its own minimum unless they hold layers, chains or molecules. In a limit that is rich in one of the host's elements, the monolayer sets the other's, and no further compound is considered. A method in which the monolayer is unstable against its elements has no such limits. Heights count from the bent sheet, and nearest atoms are in Å from the defect's middle, with z along the normal. Moments are Hirshfeld's. A small v is a vacancy.", "notes": ["The bottom of this sheet's conduction band is a weakly bound state near the vacuum level, so depths from it are less sure.", "Cd_B–O_N(+1) bends or strains the whole cell, so its energy depends on the cell's size.", "Cd_B–O_N(-1) bends or strains the whole cell, so its energy depends on the cell's size.", "At the charge +2, HSE06 didn't hold a further hole at the defect.", "In HSE06 the level to the charge -2 lies well inside the conduction band, and isn't listed."], "host_values": {"lattice_constants_Å": {"HSE06": [2.495], "r²SCAN+rVV10": [2.499], "rev-vdW-DF2": [2.509]}, "bonds_in_HSE06_Å": {"B–N": [1.44]}, "band_gap_eV": {"HSE06": 5.67, "screened hybrid": 7.72, "r²SCAN+rVV10": 5.21, "rev-vdW-DF2": 4.36, "r²SCAN+rVV10 with spin–orbit coupling": 5.21, "G₀W₀ from r²SCAN, on HSE06's structure": 7.34}, "valence_band_from_the_vacuum_eV": {"HSE06": -6.57, "screened hybrid": -7.85, "r²SCAN+rVV10": -6.04, "rev-vdW-DF2": -5.97, "r²SCAN+rVV10 with spin–orbit coupling": -6.04}, "static_screening_length_in_r²SCAN+rVV10_Å": 8.6, "formation_energy_eV_per_formula_unit": {"HSE06": -2.67, "r²SCAN+rVV10": -2.69, "rev-vdW-DF2": -2.55}}, "formation_energy_when_neutral_eV": {"caution": "Some of these results are doubtful; see the notes after them.", "from hcp Cd, O₂ gas, α-B and N₂ gas": {"HSE06": 4.38, "r²SCAN+rVV10": 4.32, "rev-vdW-DF2": 4.12}, "on the two limits": "They are lower bounds, since a guest's own compounds with the host's elements may form first, which can raise them by several eV.", "B-rich, with Cd from hcp Cd and O from O₂ gas": {"HSE06": 1.71, "r²SCAN+rVV10": 1.64, "rev-vdW-DF2": 1.57}, "N-rich, with Cd from hcp Cd and O from O₂ gas": {"HSE06": 1.71, "r²SCAN+rVV10": 1.64, "rev-vdW-DF2": 1.57}, "notes_on_the_results": {"caution": ["The defect bends or strains the whole cell, so its energies depend on the cell's size, and a substrate would change them."]}}, "energy_to_part_it_into_its_two_neutral_defects_eV": {"HSE06": 5.88, "r²SCAN+rVV10": 5.51, "rev-vdW-DF2": 5.38}, "charge_with_the_Fermi_level_at_mid_gap": {"HSE06": "0", "screened hybrid": "0", "r²SCAN+rVV10": "0", "rev-vdW-DF2": "0"}, "charges_stable_within_the_gap": {"HSE06": [0, -1], "screened hybrid": [1, 0, -1]}, "charge_transition_levels": [{"transition": "(+1/0)", "from_the_vacuum_eV": {"HSE06": -6.65, "screened hybrid": -6.77, "r²SCAN+rVV10": -6.35, "rev-vdW-DF2": -6.36, "r²SCAN+rVV10 with spin–orbit coupling": -6.35}, "above_the_valence_band_eV": {"HSE06": -0.08, "screened hybrid": 1.07, "r²SCAN+rVV10": -0.3, "rev-vdW-DF2": -0.39, "r²SCAN+rVV10 with spin–orbit coupling": -0.31}, "below_the_conduction_band_eV": {"HSE06": 5.75, "screened hybrid": 6.65, "r²SCAN+rVV10": 5.51, "rev-vdW-DF2": 4.75, "r²SCAN+rVV10 with spin–orbit coupling": 5.51}}, {"transition": "(0/-1)", "from_the_vacuum_eV": {"HSE06": -2.89, "screened hybrid": -3.03, "r²SCAN+rVV10": -3.02, "rev-vdW-DF2": -3.14, "r²SCAN+rVV10 with spin–orbit coupling": -3.02}, "above_the_valence_band_eV": {"HSE06": 3.68, "screened hybrid": 4.81, "r²SCAN+rVV10": 3.02, "rev-vdW-DF2": 2.83, "r²SCAN+rVV10 with spin–orbit coupling": 3.03}, "below_the_conduction_band_eV": {"HSE06": 1.99, "screened hybrid": 2.91, "r²SCAN+rVV10": 2.18, "rev-vdW-DF2": 1.53, "r²SCAN+rVV10 with spin–orbit coupling": 2.18}}], "agreement_of_the_methods": "HSE06, r²SCAN+rVV10 and rev-vdW-DF2 agree on the sign of the formation energy from the elements, and span 0.26 eV, or 6% of the largest. HSE06, screened hybrid, r²SCAN+rVV10 and rev-vdW-DF2 agree on its charge at mid-gap. From the vacuum, the 4 functionals' (+1/0) levels span 0.42 eV, or 7% of HSE06's gap. From the vacuum, the 4 functionals' (0/-1) levels span 0.25 eV, or 4% of HSE06's gap.", "states": [{"charge": 1, "method": "HSE06", "net_spin_μB": 1, "structure": "One Cd lies 1.59 Å along the normal from a site of B, with 2 N at 2.08 Å and 1 O at 2.26 Å. One O lies 0.29 Å along the normal and 0.20 Å sideways from a site of N, with 2 B at 1.41 Å and 1 Cd at 2.26 Å. The two sites are 1.44 Å apart. The sheet bends by 0.8 Å across the cell. The Cd and the O are 2.27 Å apart.", "largest_moments_μB": ["N 0.36", "N 0.33"], "Bader_charges_e": ["Cd +1.25", "O -1.60"], "one_electron_levels_in_the_gap_eV": {"HSE06": ["1.67: up, empty, 77% on Cd, 14% on N, 5% on B", "5.23: up, empty, 35% on B, 35% on Cd, 24% on N, 6% on O", "5.43: up, empty, 53% on B, 27% on N, 17% on Cd", "5.64: up, empty, 66% on B, 26% on N, 7% on Cd", "0.68: down, empty, 80% on N, 14% on B, 5% on Cd", "1.75: down, empty, 76% on Cd, 15% on N, 5% on B", "5.22: down, empty, 35% on Cd, 34% on B, 24% on N, 6% on O", "5.46: down, empty, 54% on B, 28% on N, 15% on Cd", "5.64: down, empty, 65% on B, 27% on N, 8% on Cd"], "r²SCAN+rVV10 with spin–orbit coupling": ["0.12: empty", "1.28: empty", "1.36: empty", "4.81 (×2): empty", "4.87 (×2): empty", "5.11 (×4): empty"]}, "charge_correction_eV": 0.98, "nearest_atoms": ["Cd 0.00 -0.57 -2.33", "O 0.00 1.11 -0.81", "B -1.25 1.70 -0.54", "B 1.25 1.70 -0.55", "N 1.45 -1.38 -1.09", "N -1.45 -1.38 -1.09", "N -1.25 3.09 -0.31", "N 1.25 3.09 -0.30", "N -2.46 0.91 -0.56", "N 2.46 0.91 -0.56", "B 2.54 -0.55 -0.65", "B -2.54 -0.55 -0.65", "B 1.28 -2.76 -0.71", "B -1.28 -2.76 -0.71", "B 0.00 3.82 -0.24", "N 0.00 -3.44 -0.65"]}, {"charge": 0, "method": "HSE06", "net_spin_μB": 0, "structure": "One Cd lies 1.50 Å along the normal from a site of B, with 2 N at 2.04 Å and 1 O at 2.30 Å. One O lies 0.16 Å along the normal and 0.17 Å sideways from a site of N, with 2 B at 1.40 Å and 1 Cd at 2.30 Å. The two sites are 1.44 Å apart. The sheet bends by 1.0 Å across the cell. The Cd and the O are 2.29 Å apart.", "Bader_charges_e": ["Cd +1.15", "O -1.61"], "one_electron_levels_in_the_gap_eV": {"HSE06": ["0.14: filled, 86% on N, 11% on B", "0.49: filled, 79% on N, 14% on B, 7% on Cd", "3.09: empty, 74% on Cd, 16% on N, 7% on B"], "r²SCAN+rVV10 with spin–orbit coupling": ["0.17 (×2): filled", "0.59 (×2): filled", "2.34 (×2): empty"]}, "nearest_atoms": ["Cd 0.00 -0.55 -2.34", "O 0.00 1.08 -0.73", "B -1.26 1.67 -0.55", "B 1.26 1.67 -0.55", "N 1.55 -1.37 -1.29", "N -1.55 -1.37 -1.30", "N -1.26 3.09 -0.34", "N 1.25 3.09 -0.33", "N 2.48 0.91 -0.60", "N -2.48 0.91 -0.61", "B 2.57 -0.58 -0.75", "B -2.57 -0.58 -0.75", "B 1.32 -2.71 -0.88", "B -1.32 -2.71 -0.88", "B 0.00 3.81 -0.27", "N 0.00 -3.40 -0.86"]}, {"charge": -1, "method": "HSE06", "net_spin_μB": 1, "structure": "One Cd lies 1.81 Å along the normal from a site of B, with 2 N at 2.18 Å. One O lies 0.13 Å sideways from a site of N, with 2 B at 1.38 Å. The two sites are 1.44 Å apart. The sheet bends by 0.8 Å across the cell. The Cd and the O are 2.59 Å apart.", "largest_moments_μB": ["Cd 0.81"], "Bader_charges_e": ["Cd +0.54", "O -1.63"], "one_electron_levels_in_the_gap_eV": {"HSE06": ["0.01: up, filled, 82% on N, 16% on B", "0.20: up, filled, 84% on N, 14% on B", "0.48: up, filled, 78% on N, 15% on B, 7% on Cd", "1.15: up, filled, 80% on N, 15% on B", "1.79: up, filled, 78% on N, 16% on B, 6% on Cd", "3.05: up, filled, 77% on Cd, 15% on N, 6% on B", "0.03: down, filled, 83% on N, 16% on B", "0.21: down, filled, 84% on N, 14% on B", "0.59: down, filled, 76% on N, 17% on B, 7% on Cd", "1.18: down, filled, 80% on N, 15% on B", "1.90: down, filled, 78% on N, 15% on B, 6% on Cd", "4.92: down, empty, 72% on Cd, 15% on N, 10% on B"], "r²SCAN+rVV10 with spin–orbit coupling": ["0.04 (×2): filled", "0.23 (×2): filled", "0.52: filled", "0.61: filled", "1.19: filled", "1.22: filled", "1.88: filled", "2.00: filled", "2.65: filled", "4.17: empty"]}, "charge_correction_eV": 0.95, "nearest_atoms": ["Cd 0.00 -0.51 -2.52", "O 0.00 1.04 -0.45", "B 1.24 1.65 -0.39", "B -1.24 1.65 -0.39", "N -1.44 -1.33 -1.10", "N 1.44 -1.33 -1.10", "N -1.25 3.08 -0.24", "N 1.25 3.08 -0.23", "N 2.47 0.90 -0.46", "N -2.47 0.90 -0.46", "B 2.51 -0.58 -0.62", "B -2.51 -0.58 -0.63", "B 1.29 -2.68 -0.77", "B -1.29 -2.68 -0.77", "B 0.00 3.80 -0.19", "N 0.00 -3.41 -0.75"]}], "lowest_neutral_shapes_of_the_search": [{"method": "r²SCAN+rVV10, roughly, in the small cell", "above_the_lowest_eV": 0.0, "net_spin_μB": 0, "structure": "One Cd lies 1.47 Å along the normal from a site of B, with 2 N at 2.04 Å and 1 O at 2.28 Å. One O lies 0.08 Å along the normal and 0.14 Å sideways from a site of N, with 2 B at 1.41 Å and 1 Cd at 2.28 Å. The two sites are 1.45 Å apart. The sheet bends by 0.7 Å across the cell. The Cd and the O are 2.29 Å apart."}, {"method": "r²SCAN+rVV10, roughly, in the small cell", "above_the_lowest_eV": 0.66, "net_spin_μB": 2, "structure": "One Cd lies 1.85 Å along the normal from a site of B, with 2 N at 2.24 Å. One O lies 0.06 Å along the normal and 0.14 Å sideways from a site of N, with 2 B at 1.39 Å. The two sites are 1.44 Å apart. The sheet bends by 0.3 Å across the cell. The Cd and the O are 2.52 Å apart."}], "run_times": ["r²SCAN+rVV10 single point in our DFT code (50 atoms): 9 s on 4 vCPUs (AMD EPYC).", "r²SCAN+rVV10 rough relaxations of the search, up to eight in turn, in our DFT code, 17 runs (50 atoms): 25 to 1,356 s each on 4 vCPUs (AMD EPYC 9755).", "relaxations with a learned potential, and not DFT (50 atoms): 7 s on one shared H100.", "r²SCAN+rVV10 single point in our DFT code, 6 runs (162 atoms): 28 to 366 s each on 16 vCPUs (AMD EPYC, AMD EPYC 9755).", "r²SCAN+rVV10 relaxation in our DFT code, 8 runs (162 atoms): 161 to 1,868 s each on 16 vCPUs (AMD EPYC 9755, Intel Xeon 6975P-C).", "HSE06 single point in our DFT code (162 atoms): 16 s on one H200.", "HSE06 relaxation in our DFT code, 11 runs (162 atoms): 15 to 46 s each on one H100.", "HSE06 search for a lower electronic state in our DFT code, 4 runs (162 atoms): 30 to 152 s each on one H100.", "r²SCAN+rVV10 search for a lower electronic state in our DFT code, 4 runs (162 atoms): 199 to 5,011 s each on 16 vCPUs (AMD EPYC 9755).", "screened hybrid single point in our DFT code (162 atoms): 33 s on one H200.", "screened hybrid single point with a search for a lower electronic state in our DFT code, 4 runs (162 atoms): 43 to 100 s each on one H100.", "rev-vdW-DF2 single point in our DFT code (162 atoms): 27 s on 16 vCPUs (AMD EPYC).", "rev-vdW-DF2 relaxation with a search for a lower electronic state in our DFT code, 4 runs (162 atoms): 174 to 582 s each on 16 vCPUs (AMD EPYC 9755, Intel Xeon 6975P-C).", "r²SCAN+rVV10 spin–orbit single point in our DFT code (162 atoms): 14 s on one H200.", "r²SCAN+rVV10 spin–orbit single point with a search for a lower electronic state in our DFT code, 4 runs (162 atoms): 16 to 43 s each on one H100."]}